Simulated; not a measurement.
{"formula": "CaSnSb", "space_group": "Cmcm", "property": "orbital make-up of the electronic states", "method": {"name": "r²SCAN+rVV10, with Löwdin's projections of the states", "program": "our DFT code", "known_error": "In our tests on 61 crystals, our DFT code and VASP agreed within 0.05 eV on a centre and 1 point on a share nine times in ten, but another choice of orbitals often changes a share by 10 to 60% of itself, and typically moves a centre by 0.1 eV, or by 0.3 for an early metal's d and 0.7 for a metal's p."}, "notes": ["Our DFT code projects the states on free atoms' orbitals, made orthogonal by Löwdin's method, and our own script averages over energy, so counts and shares are approximate.", "A shell's centre is the mean energy of the middle 80% of its filled states, over all its element's atoms, and its marks are the means around their 10% and 90% points. Its count includes its share of the bonds, so a formally empty shell has one too.", "Energies are from the Fermi level, and states are counted down to −17 eV. A shell may have gaps between its marks, so its centre is a mean and needn't be a level. Weight in a distant band can pull a mark far out, and the centre too.", "Densities of states are of both spins, and are converged to about 5%, except beside narrow peaks and in dips. Those at the Fermi level are averaged over about 0.1 eV, so beside a steep edge they take in its tail.", "The rest of the states lies in shells that aren't named, such as most elements' outer s, or in no orbital, as between the atoms. Most metals' empty p shells aren't projected on, so their neighbours' counts and shares take in part of that weight.", "The empty d shell of Ca is projected on for the shares, and not for the counts.", "The d shell of Ca is wide enough to take in part of the neighbours' states, so its weight at the Fermi level can be too high.", "These states are calculated without spin–orbit coupling, which would split Sb 5p and Sn 5p."], "structure": {"cell": {"a": 4.557, "b": 16.927, "c": 4.267}, "sites": [["Ca", "4c", 0, 0.0956, 0.25], ["Sn", "4c", 0, 0.739, 0.25], ["Sb", "4c", 0, 0.4336, 0.25]], "relaxed_in": "r²SCAN+rVV10", "starting_structure": "a calculated one from the Alexandria database"}, "values": {"filled_shells": {"Sn 5s": {"electrons_per_atom": 1.6, "centre_eV": -6.87, "lower_mark_eV": -9.4, "upper_mark_eV": -2.7}, "Sn 5p": {"electrons_per_atom": 2.8, "centre_eV": -2.46, "lower_mark_eV": null, "upper_mark_eV": -0.4}, "Sb 5s": {"electrons_per_atom": 1.8, "centre_eV": -9.26, "lower_mark_eV": -11.0, "upper_mark_eV": -5.0}, "Sb 5p": {"electrons_per_atom": 3.9, "centre_eV": -2.67, "lower_mark_eV": -5.2, "upper_mark_eV": -0.8}}, "states_at_the_fermi_level_per_eV_per_atom": 0.43, "mean_states_per_eV_per_atom_in_ranges_from_the_fermi_level": {"−1.5 to 0 eV": 0.49, "−0.3 to 0 eV": 0.49, "0 to 0.3 eV": 0.39, "0 to 1.5 eV": 0.42}, "shares_at_the_fermi_level_percent": {"Sn 5p": 43, "Sb 5p": 24, "Ca 3d": 22, "Sn 5s": 4, "Sb 5s": 3, "the rest": 4}, "states_at_the_fermi_level_per_eV_per_atom_of_its_element": {"Ca 3d": 0.28, "Sn 5s": 0.055, "Sn 5p": 0.55, "Sb 5s": 0.035, "Sb 5p": 0.31}}, "ground_state": {"method": "r²SCAN+rVV10", "program": "our DFT code", "energy_above_hull_meV_per_atom": 109, "magnetic_order": "none"}, "notes_on_the_results": {"notes": ["Part of Sn 5p lies far down, among the s bands, which pull its lower mark down to −7.1 eV, so that isn't given as a value.", "Within 1.5 eV of the Fermi level the density of states, per eV and atom and averaged over about 0.1 eV, is highest (0.66) at +1.40 eV. Within 1.5 eV of the Fermi level it is lowest (0.30) at +0.70 eV."]}, "run_times": {"this_property": ["Our DFT code, r²SCAN+rVV10 single point with density of states, 2 runs (6 atoms, 8×8×8 k-mesh, 3,600-point k-mesh for the density of states): 45 to 46 s each on 16 vCPUs (Intel Xeon).", "Of these, the runs added for the analysis of the shells (methods run: r²SCAN+rVV10) used 12 vCPU-minutes.", "Of these, the runs added for the analysis of the Fermi level (methods run: r²SCAN+rVV10) used 12 vCPU-minutes.", "A calculation may also rest on runs that weren't added for it."]}}